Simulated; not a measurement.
{"reaction": "PH2(tBu) + H2O → PH(tBu)(OH) + H2", "what": "Exchange of H in (tert-butyl)phosphine with H2O, in the gas", "ligands": {"tBu": "tert-butyl", "OH": "hydroxo"}, "about": "Each species is calculated as one uncharged molecule in vacuum, in its lowest form found, whatever its form in a real solid, liquid or vapour. Molecules are chosen to fill series, and some have never been made.", "series": ["Exchange of H in PH2(tBu) with a co-reactant, in the gas"], "method": {"program": "The DFT code, in Gaussian basis sets, with all electrons and scalar relativity (X2C).", "structures": "Shapes, conformers and spins were searched with the learned potential OrbMol-v2. The lowest few of each spin were then relaxed in PBE0-D3(BJ), which also gave the harmonic vibrations. That used x2c-TZVPPall on C and H, and the energies' basis on other atoms.", "energies": "Single points on those structures, each with a search for lower electronic states, in x2c-TZVPPall (quadruple zeta from K on) with added diffuse functions, and with no counterpoise correction. Open shells are unrestricted, and so is a singlet where that lowers it. Each species has the spin that is lowest in ωB97M-V, which is the main method. ωB97M(2) is a double hybrid.", "CCSD(T)": "On restricted Hartree–Fock orbitals, in x2c-TZVPPall, plus MP2's change on going to x2c-QZVPPall with added diffuse functions. Hf to Hg instead have cc-pwCVTZ-PP and cc-pwCVQZ-PP, with core potentials. The valence is correlated, with any shells just under it, and the rest is frozen. It isn't extrapolated to a complete basis.", "thermal_terms": "An ideal gas at 1 bar, of rigid rotors with PBE0-D3(BJ)'s unscaled harmonic vibrations. The entropy of modes under about 100 cm⁻¹ is damped by Grimme's formula. Only one conformer counts, so entropies and free energies of floppy molecules are rough. All the methods share these terms, and the spin–orbit shift.", "charges_and_bond_orders": "Intrinsic charges and spin populations come from the DFT code's own form of intrinsic atomic orbitals, and bond orders are Wiberg–Mayer indices in similar orbitals.", "spin_orbit_coupling": "Only degenerate radicals' first-order lowering is counted, from their PBE0 orbitals, or for a free atom from the DFT code's built-in PBE atom."}, "check_against_measurements": "This reaction counts as unchecked, as the check had too few cases like it. On 30 measured exchange enthalpies (nearly all the mean, per ligand, of replacing all of a centre's halides, methyls or hydrides with HF or water), ωB97M-V is off by a mean of 5 kJ/mol (11%), and passes the marks that were set beforehand.", "check_of_the_search": "Of 139 random reactions that were searched again, with 2.5 times the effort and other random starts, 0 of 263 species and 2 of 32 saddles came out over 4 kJ/mol lower. The largest fall in a barrier was 41 kJ/mol (13%). The reaction enthalpies moved by a mean of 0.1 kJ/mol (0.04%). That leaves out 1 whose repeat hadn't ended.", "products_less_reactants": {"enthalpy_at_298_K_kJ_per_mol": {"ωB97M-V": 5.9, "PBE0-D3(BJ)": 13.4, "r²SCAN-D4": 4.7, "ωB97M(2)": 7.9, "CCSD(T)": 9.6}, "agreement": "The 5 values agree on its sign. They span 9 kJ/mol, or 149% of ωB97M-V's.", "its_parts_kJ_per_mol": {"ωB97M-V electronic energy": 17.2, "spin–orbit shift": 0.0, "PBE0-D3(BJ) zero-point energy": -13.3, "heating to 298 K": 1.9}, "PBE0-D3(BJ)_entropy_at_298_K_J_per_mol_K": -27, "ωB97M-V_Gibbs_energy_at_1_bar_kJ_per_mol": {"298 K": 14, "500 K": 19, "700 K": 23}, "D3(BJ)_dispersion's_part_of_PBE0's_value_kJ_per_mol": -2.8}, "barrier": {"path": "One step, in the reactant's spin, in which one molecule of the co-reactant binds to the centre, and passes a hydrogen to the leaving ligand's donor atom. No other mechanism was searched, and one may be faster. Any complex of the two reactants isn't calculated here. Where a Lewis acid meets a base such as NH3 or H2O, the barrier from their complex can be higher by 100 kJ/mol or more.", "search": "It's the lowest found in 24 tries with the learned potential OrbMol-v2, refined in PBE0-D3(BJ). Only the potential's own saddle, which lies close by, was followed downhill to both sides.", "check_against_measurements": "This kind of step is unchecked, as the check had no such case. A check on 9 measured activation energies (of β-hydride elimination from alkyls of B, Al and Ga, and of the decay of SiH4, Si2H6 and GeH4) missed its marks, as only 5 gave a saddle in PBE0. With ωB97M-V added for such saddles, 9 of the same cases give one, and ωB97M-V is off by a mean of 10 kJ/mol (6.3%), and most on Si2H6, whose saddle lies under its products. Its changes between like molecules are 83% off, and too few are clear for a verdict.", "from_the_separate_reactants_to_the_saddle_without_tunnelling": {"enthalpy_at_298_K_kJ_per_mol": {"ωB97M-V": 253.6, "PBE0-D3(BJ)": 243.4, "r²SCAN-D4": 236.5, "ωB97M(2)": 261.6, "CCSD(T)": 266.2}, "agreement": "The 5 values agree on its sign. They span 30 kJ/mol, or 12% of ωB97M-V's.", "its_parts_kJ_per_mol": {"ωB97M-V electronic energy": 264.9, "spin–orbit shift": 0.0, "PBE0-D3(BJ) zero-point energy": -5.4, "heating to 298 K": -5.9}, "PBE0-D3(BJ)_entropy_at_298_K_J_per_mol_K": -151, "ωB97M-V_Gibbs_energy_at_1_bar_kJ_per_mol": {"298 K": 299, "500 K": 330, "700 K": 361}, "D3(BJ)_dispersion's_part_of_PBE0's_value_kJ_per_mol": -8.3}, "saddle_in_PBE0-D3(BJ)": {"imaginary_wavenumber_cm⁻¹": 1297, "breaking": [{"bond": "O–H", "length_Å": 1.116, "order": 0.49}, {"bond": "P–H", "length_Å": 1.807, "order": 0.39}], "forming": [{"bond": "H–H", "length_Å": 1.142, "order": 0.3}, {"bond": "P–O", "length_Å": 1.928, "order": 0.49}], "moving_hydrogen's_intrinsic_charge_e": 0.31, "centre's_intrinsic_charge_e": 0.48, "atoms_Å": "P 0.000 0.000 0.000; H -1.428 -0.372 1.043; H 1.396 0.416 0.033; C -0.297 2.415 1.431; C -0.582 1.780 0.078; C 0.199 2.507 -1.017; C -2.072 1.843 -0.231; H -0.602 3.466 1.427; H -0.853 1.915 2.228; H 0.770 2.386 1.672; H -0.147 3.542 -1.090; H 0.050 2.040 -1.993; H 1.270 2.524 -0.806; H -2.294 1.395 -1.202; H -2.657 1.320 0.525; H -2.402 2.886 -0.259; O 0.511 -0.667 1.735; H -0.603 -0.615 1.793; H 0.923 0.029 2.260"}}, "rates": {"method": "Transition-state theory for this one path, with no tunnelling or recrossing, for a free precursor molecule in 100 Pa of the co-reactant. It's capped where the step or its reverse would outrun the collisions of hard spheres 5 Å across. Where the two bind by over about 90 kJ/mol, most of the precursor can be held as their complex, and reacts more slowly than this. It's the forward rate alone, in the high-pressure limit, so a small molecule at a reactor's pressure can be far slower, and a surface far faster. The rates aren't checked against measurements, and an error of 10 kJ/mol changes one 8-fold at 300 °C. The methods share their entropies, whose error can be tenfold too, and isn't in the spread.", "200 °C": {"log10_of_the_rate_per_s": {"ωB97M-V": -26.0, "PBE0-D3(BJ)": -24.9, "r²SCAN-D4": -24.1, "ωB97M(2)": -26.9, "CCSD(T)": -27.4}, "spread_across_methods_in_powers_of_ten": 3.3, "in_ωB97M-V": {"set_by": "the saddle", "ΔH_kJ_per_mol": 253, "log10_of_the_prefactor_of_exp(−ΔH/RT)_per_s": 2.0}}, "300 °C": {"log10_of_the_rate_per_s": {"ωB97M-V": -21.1, "PBE0-D3(BJ)": -20.1, "r²SCAN-D4": -19.5, "ωB97M(2)": -21.8, "CCSD(T)": -22.2}, "spread_across_methods_in_powers_of_ten": 2.7, "in_ωB97M-V": {"set_by": "the saddle", "ΔH_kJ_per_mol": 254, "log10_of_the_prefactor_of_exp(−ΔH/RT)_per_s": 2.1}}, "400 °C": {"log10_of_the_rate_per_s": {"ωB97M-V": -17.6, "PBE0-D3(BJ)": -16.8, "r²SCAN-D4": -16.2, "ωB97M(2)": -18.2, "CCSD(T)": -18.6}, "spread_across_methods_in_powers_of_ten": 2.3, "in_ωB97M-V": {"set_by": "the saddle", "ΔH_kJ_per_mol": 255, "log10_of_the_prefactor_of_exp(−ΔH/RT)_per_s": 2.2}}}, "species": [{"species": "PH2(tBu)", "name": "(tert-butyl)phosphine", "formula": "C4H11P", "spin": "singlet", "starts_relaxed": {"by the learned potential": 24, "by DFT, until clearly higher": 1}, "in_PBE0-D3(BJ)": {"bonds_to_the_centre": [{"ligand": "H", "count": 2, "distances_Å": {"P–H": 1.422}, "bond_order": 0.98, "relaxed_force_constant_N_per_m": 327, "ligand's_intrinsic_charge_e": -0.02}, {"ligand": "tBu", "count": 1, "distances_Å": {"P–C": 1.873}, "bond_order": 0.95, "relaxed_force_constant_N_per_m": 247, "ligand's_intrinsic_charge_e": -0.12}], "angles_degrees": {"C–P–H": [97], "H–P–H": [93]}, "centre's_charge_e": {"intrinsic": 0.15, "Bader": 1.43}, "dipole_moment_D": 1.31, "highest_filled_level_eV": -7.04, "orbital_gap_eV": 6.76, "zero_point_energy_kJ_per_mol": 365.6, "entropy_at_298_K_J_per_mol_K": 341, "strongest_harmonic_infrared_bands_[cm⁻¹,km/mol]": [[2382, 55], [2392, 66], [3029, 58], [3105, 68], [3122, 57]], "atoms_Å": "P 0.000 0.000 0.000; H -0.574 -0.154 1.292; H 1.182 0.602 0.512; C -0.849 2.626 0.632; C -0.889 1.579 -0.472; C -0.212 2.119 -1.729; C -2.335 1.204 -0.786; H -1.380 3.530 0.316; H -1.325 2.260 1.544; H 0.177 2.906 0.877; H -0.732 3.017 -2.077; H -0.227 1.387 -2.539; H 0.829 2.390 -1.537; H -2.393 0.454 -1.577; H -2.845 0.808 0.095; H -2.886 2.089 -1.119"}}, {"species": "H2O", "name": "water", "formula": "H2O", "smiles": "O", "spin": "singlet"}, {"species": "PH(tBu)(OH)", "name": "(tert-butyl)(hydroxy)phosphine", "formula": "C4H11OP", "spin": "singlet", "starts_relaxed": {"by the learned potential": 32, "by DFT, until clearly higher": 2}, "in_PBE0-D3(BJ)": {"bonds_to_the_centre": [{"ligand": "H", "count": 1, "distances_Å": {"P–H": 1.425}, "bond_order": 0.94, "relaxed_force_constant_N_per_m": 312, "ligand's_intrinsic_charge_e": -0.05}, {"ligand": "tBu", "count": 1, "distances_Å": {"P–C": 1.857}, "bond_order": 0.91, "relaxed_force_constant_N_per_m": 257, "ligand's_intrinsic_charge_e": -0.15}, {"ligand": "OH", "count": 1, "distances_Å": {"P–O": 1.661}, "bond_order": 0.84, "relaxed_force_constant_N_per_m": 404, "ligand's_intrinsic_charge_e": -0.4}], "angles_degrees": {"C–P–H": [95], "C–P–O": [101], "H–P–O": [98]}, "centre's_charge_e": {"intrinsic": 0.6, "Bader": 1.73}, "dipole_moment_D": 0.64, "highest_filled_level_eV": -6.73, "orbital_gap_eV": 6.34, "zero_point_energy_kJ_per_mol": 382.7, "entropy_at_298_K_J_per_mol_K": 373, "strongest_harmonic_infrared_bands_[cm⁻¹,km/mol]": [[806, 117], [1100, 93], [2345, 93], [3033, 86], [3916, 126]], "atoms_Å": "P 0.000 0.000 0.000; H -0.969 0.994 0.323; C -2.352 -0.929 -1.215; C -0.893 -0.608 -1.510; C -0.786 0.520 -2.532; C -0.171 -1.852 -2.018; H -2.897 -0.036 -0.900; H -2.440 -1.676 -0.425; H -2.839 -1.324 -2.112; H -1.286 1.427 -2.184; H -1.265 0.219 -3.468; H 0.255 0.766 -2.755; H 0.878 -1.643 -2.240; H -0.211 -2.658 -1.282; H -0.646 -2.214 -2.934; O -0.460 -1.131 1.126; H 0.313 -1.450 1.592"}}, {"species": "H2", "name": "hydrogen", "formula": "H2", "smiles": "[H][H]", "spin": "singlet"}], "run_times": ["search over shapes, conformers and spins, with the learned potential OrbMol-v2, 4 runs (2 to 17 atoms): 10 to 46 s each on 4 vCPUs (AMD EPYC).", "PBE0-D3(BJ) relaxations and vibrations, in the DFT code, 3 runs (2 to 16 atoms): 3 to 125 s each on 4 vCPUs (AMD EPYC).", "single points in four functionals, with PBE0's charges and bond orders, in the DFT code, 3 runs (2 to 16 atoms): 10 to 114 s each on 4 vCPUs (AMD EPYC).", "PBE0-D3(BJ) relaxations and vibrations, in the DFT code (17 atoms): 84 s on 8 vCPUs (AMD EPYC).", "single points in four functionals, with PBE0's charges and bond orders, in the DFT code, 2 runs (17 to 19 atoms): 52 to 89 s each on 8 vCPUs (AMD EPYC).", "CCSD(T) in a triple-zeta basis, and MP2 in a quadruple-zeta one, in the DFT code, 3 runs (16 to 19 atoms): 50 to 189 s each on 16 vCPUs (AMD EPYC).", "CCSD(T) in a triple-zeta basis, and MP2 in a quadruple-zeta one, in the DFT code, 2 runs (2 to 3 atoms): 3 s each on 4 vCPUs (AMD EPYC).", "search for the saddle point, with the learned potential OrbMol-v2 (19 atoms): 234 s on 4 vCPUs (AMD EPYC).", "PBE0-D3(BJ) saddle search and vibrations, in the DFT code (19 atoms): 84 s on 8 vCPUs (AMD EPYC)."]}